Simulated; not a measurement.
{"material": "amorphous Sb₁₉Te₈₁", "family": "selector and phase-change alloys", "design": {"base": "Te", "second": "Sb", "second_percent": 19, "third": null, "third_percent": 0, "fourth": null, "fourth_percent": 0}, "nominal_atomic_percent": {"Sb": 19.0, "Te": 81.0}, "method": "One cell of this glass, which learned potentials quenched from the melt and DFT then relaxed. One cell's values scatter about the glass's. The melts were cooled under a load, which was chosen to bring six trial glasses near their measured densities. So fast a quench leaves more disorder than a real glass has, and the composition may really crystallise or unmix. VASP then calculated the cells in r²SCAN+rVV10 at one k-point, without spin. A cell counts as relaxed if no force is over 0.15 eV/Å. A learned potential proposes how the ions follow a strain or a field, and directions in which it slides are pinned. That can leave one cell's modulus a fifth too high. The moduli are Voigt's averages, an upper bound. Neighbours are counted within 0.4 Å of the sum of their covalent radii but not across four-membered rings, and their means are over the atoms. The mean bond length averages each kind of bond's median. The formation energy is from the elements' crystals and molecules, whose runs had their own cutoff and k-meshes, with no correction. The electrons' responses are plain r²SCAN's. The spectrum is of independent electrons on a finer mesh, with the empty bands raised by HSE06's shift. Tauc's line is fitted where α is 100,000 to 400,000 per cm. The index is at 1550 nm, from that spectrum alone. The index leaves out the defects' absorption, below the Tauc gap or under 0.25 eV in r²SCAN. A nearly gapless cell's index can be a fifth from the others'.", "check_against_measurements": {"summary": "Against measurements on chalcogenide films and glasses, this method's mean error, and its root-mean-square error in a change, were: density 3% low and 4% (32 cases, and 1 with no value); Young's modulus 14% low and 20% (32 cases); index 7% high and 11% (18 cases); dielectric constant κ 4% high and 24% (8 cases, and 2 with no value); Tauc gap 22% low and 29% (27 cases). Over amorphous materials of all sorts, they were 1% high and 2% for 50 bond lengths, and 1% high and 13% for 53 coordination numbers. Between like materials the Tauc gap did no better than predicting no change. There were too few cases to judge dielectric constant κ. No formation energy or thermal conductivity was compared.", "properties": {"density": {"bar": "met", "least_change_taken_as_resolved": "10%"}, "Young's modulus": {"bar": "missed, with an error in a change of 20%, against a bar of 13% and 44% for predicting no change", "least_change_taken_as_resolved": "22%"}, "refractive index": {"bar": "missed, with an error in a change of 11%, against a bar of 3.5% and 22% for predicting no change", "least_change_taken_as_resolved": "13%"}, "mean bond length": {"bar": "missed, with an error in a change of 2.7% among films, against a bar of 2% and 22% for predicting no change", "least_change_taken_as_resolved": "4%"}, "mean coordination number": {"bar": "missed, with an error in a change of 13% (15% among films), against a bar of 10% and 69% for predicting no change", "least_change_taken_as_resolved": "17%"}}, "failed": {"Tauc gap, between like materials": "an error in a change of 29%, against a bar of 9% and 24% for predicting no change"}}, "atoms_in_the_cell": {"Sb": 18, "Te": 79}, "density_g_per_cm3": 5.872, "youngs_modulus_gpa": 22.513, "mean_coordination": 2.515, "mean_bond_length_angstrom": 2.895, "formation_energy_ev_per_atom": 0.061, "refractive_index": 5.4, "tauc_gap_ev": 0.496, "bulk_modulus_gpa": 19.439, "shear_modulus_gpa": 8.613, "hse06_gap_between_levels_at_gamma_ev": 0.448, "failures": ["It gave no response to a field. Its gap in r²SCAN is under 0.25 eV, which is too narrow for a finite field."], "structure_from_the_learned_potential": {"cubic_cell_side_angstrom": 14.967, "positions_angstrom": {"Sb": [[0.448, 5.877, 8.964], [5.444, 10.679, 0.796], [7.154, 9.333, 12.21], [3.539, 7.39, 13.29], [14.283, 4.715, 4.193], [14.036, 2.42, 10.129], [9.081, 12.848, 10.381], [9.632, 5.821, 5.675], [11.638, 12.336, 7.05], [0.784, 14.04, 8.414], [5.579, 3.985, 14.72], [9.74, 9.081, 8.838], [4.085, 6.895, 6.897], [11.001, 5.823, 2.351], [7.113, 3.654, 5.187], [11.444, 2.565, 1.967], [12.86, 0.326, 4.805], [9.521, 1.225, 7.747]], "Te": [[0.224, 12.586, 0.155], [4.443, 4.499, 4.726], [14.605, 10.836, 2.423], [11.19, 3.475, 11.549], [7.833, 5.007, 8.974], [6.954, 1.891, 11.422], [1.186, 6.668, 0.557], [5.714, 6.739, 11.351], [5.079, 13.647, 3.794], [7.446, 8.379, 0.08], [9.545, 7.793, 11.614], [0.611, 10.788, 10.943], [0.617, 2.177, 4.751], [3.198, 14.216, 12.202], [14.002, 13.249, 11.0], [6.362, 14.065, 11.108], [3.852, 4.86, 8.933], [14.914, 12.842, 4.55], [4.155, 1.21, 2.777], [5.119, 14.431, 8.529], [10.005, 9.962, 5.966], [10.51, 13.695, 4.488], [11.182, 9.8, 12.921], [11.639, 11.217, 9.731], [5.029, 8.706, 4.029], [7.684, 11.736, 2.937], [0.236, 4.535, 11.602], [14.046, 8.473, 0.394], [1.917, 2.675, 14.495], [8.733, 13.398, 7.561], [8.053, 1.668, 14.043], [7.303, 0.833, 4.996], [11.336, 12.525, 1.972], [14.336, 11.147, 6.629], [4.016, 10.208, 13.297], [3.006, 12.408, 9.729], [13.922, 8.453, 11.851], [3.15, 11.425, 7.016], [12.583, 12.31, 14.111], [10.255, 14.92, 13.805], [11.361, 2.855, 4.787], [13.139, 0.293, 1.618], [8.892, 11.457, 13.459], [8.469, 7.032, 3.315], [6.5, 10.667, 5.264], [2.406, 9.866, 3.372], [2.953, 3.085, 6.95], [12.568, 5.505, 13.143], [3.605, 3.945, 12.681], [11.75, 7.794, 5.922], [7.669, 7.21, 7.246], [3.074, 3.944, 1.731], [0.547, 14.796, 12.828], [13.652, 3.859, 7.715], [9.962, 10.115, 2.331], [7.934, 3.871, 2.446], [2.792, 14.131, 6.254], [5.245, 6.714, 0.719], [1.463, 6.631, 3.603], [7.401, 4.9, 12.663], [7.385, 10.571, 9.332], [6.367, 13.237, 14.831], [8.149, 1.029, 2.265], [0.996, 0.743, 2.383], [12.81, 0.09, 7.673], [2.053, 8.114, 10.59], [6.654, 1.949, 8.148], [10.561, 4.471, 8.463], [1.349, 7.477, 6.443], [10.263, 6.195, 14.67], [12.721, 8.039, 2.929], [4.105, 0.064, 0.006], [13.746, 4.269, 1.486], [10.386, 0.67, 10.358], [3.226, 12.242, 2.111], [1.758, 1.555, 9.39], [13.193, 7.664, 9.307], [4.211, 8.925, 8.977], [12.256, 1.875, 13.675]]}}, "structure_relaxed_by_dft": {"cubic_cell_side_angstrom": 15.14, "positions_angstrom": {"Sb": [[0.405, 6.069, 9.131], [5.592, 10.907, 0.695], [7.254, 9.393, 12.438], [3.547, 7.551, 13.475], [14.556, 4.653, 4.315], [14.131, 2.488, 10.129], [8.98, 12.908, 10.59], [9.679, 5.735, 5.792], [11.563, 12.427, 7.217], [0.548, 14.133, 8.395], [5.549, 4.107, 14.988], [9.897, 9.086, 9.106], [4.122, 6.948, 7.092], [11.084, 5.888, 2.484], [7.212, 3.585, 5.258], [11.72, 2.608, 1.985], [13.136, 0.386, 4.908], [9.682, 1.233, 8.008]], "Te": [[0.257, 12.51, 0.006], [4.565, 4.607, 4.776], [14.841, 10.605, 1.977], [11.376, 3.46, 11.748], [7.883, 4.809, 9.113], [7.12, 2.61, 11.811], [1.419, 6.827, 0.444], [5.846, 6.93, 11.303], [5.27, 13.906, 3.84], [7.517, 8.044, 0.043], [9.739, 7.997, 11.915], [0.648, 11.092, 11.08], [0.854, 2.131, 4.685], [3.214, 14.792, 12.013], [14.285, 13.567, 11.006], [6.297, 14.191, 11.223], [3.785, 4.809, 8.96], [14.859, 12.818, 4.566], [4.176, 1.182, 2.605], [5.675, 14.364, 8.546], [9.932, 10.041, 6.131], [10.835, 13.837, 4.643], [11.341, 10.184, 13.215], [11.553, 11.308, 9.984], [5.166, 8.836, 4.1], [7.832, 12.012, 3.082], [0.255, 4.534, 11.616], [14.304, 8.379, 0.362], [1.758, 2.887, 14.578], [8.751, 13.601, 7.642], [7.948, 1.529, 14.213], [7.484, 0.771, 4.886], [11.575, 12.751, 2.043], [14.163, 11.08, 6.517], [3.984, 10.394, 13.538], [2.869, 12.586, 9.665], [13.998, 8.743, 12.071], [2.981, 11.388, 7.036], [12.727, 12.661, 14.272], [10.327, 0.018, 14.075], [11.717, 2.925, 4.856], [13.349, 0.308, 1.681], [8.951, 11.775, 13.558], [8.59, 7.084, 3.424], [6.59, 10.841, 5.303], [2.576, 9.829, 3.315], [3.016, 3.141, 6.801], [12.779, 5.527, 13.28], [3.615, 4.098, 12.878], [11.773, 7.886, 6.081], [7.727, 7.057, 7.412], [3.058, 3.857, 1.71], [0.558, 0.069, 12.837], [13.793, 4.113, 7.837], [10.104, 10.386, 2.396], [8.198, 3.942, 2.514], [2.292, 13.668, 5.693], [5.189, 6.798, 0.881], [1.581, 6.696, 3.728], [7.496, 5.23, 13.001], [7.459, 10.53, 9.523], [6.342, 13.517, 14.848], [8.701, 1.113, 2.352], [1.19, 0.625, 2.344], [12.866, 0.078, 7.784], [1.959, 8.297, 10.955], [6.766, 1.97, 8.144], [10.674, 4.538, 8.647], [1.395, 7.553, 6.458], [10.617, 6.43, 14.899], [12.925, 7.907, 3.558], [3.998, 15.095, 14.816], [13.969, 4.409, 1.597], [10.331, 0.614, 10.652], [3.487, 12.273, 2.159], [1.614, 1.508, 9.157], [13.449, 8.081, 9.427], [4.202, 8.862, 9.342], [12.373, 1.915, 13.95]]}}, "run_times": ["melt and quench on a learned NEP in LAMMPS, and an anneal on PET-MAD-S 1.6, 6 runs (97 to 104 atoms): 943 to 1,326 s each on 4 vCPUs (AMD EPYC).", "r²SCAN+rVV10 relaxation in VASP, 5 runs (97 to 103 atoms): 716 to 2,687 s each on 16 vCPUs (AMD EPYC, Intel Xeon).", "a step, with no result, 3 runs: 86 to 135 s each on 16 vCPUs (AMD EPYC).", "r²SCAN+rVV10 elastic constants in VASP, 5 runs (97 to 103 atoms): 899 to 3,066 s each on 16 vCPUs (AMD EPYC, Intel Xeon).", "HSE06 levels in VASP, 3 runs (97 to 103 atoms): 186 to 284 s each on 16 vCPUs (AMD EPYC).", "r²SCAN optical spectrum in VASP, 3 runs (97 to 103 atoms): 753 to 927 s each on 16 vCPUs (AMD EPYC)."]}